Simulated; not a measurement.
{"material": "amorphous SiO₂/largely crystalline HfO₂ with an oxide layer of 75% U and 25% B", "family": "dipole layers between amorphous silica and largely crystalline hafnia", "design": {"dopant": "U", "codopant": "B", "share": 25}, "added_cations_1e14_per_cm2": {"B": 1.81, "U": 5.44}, "method": "Learned potentials made this structure. NEP89 quenched the two films, and PET-MAD relaxed them, and then, with every mass set to 25 u, melted the middle of the stack at 5000 K, held it at 3200 K for 4.5 ps, cooled it to 1400 K in 9 ps and then to 100 K, and relaxed it. r²SCAN at 500 eV (PAW, Γ point, dipole correction) then relaxed it for up to 12 steps, towards 0.12 eV/Å. Atoms tagged 0 stayed where the potentials put them, and those tagged 2 moved as one body. The undoped stacks' and crystalline oxides' values were calculated beforehand in the DFT code, with the same PAW files. A threshold shift is the vacuum step of a blank, which is the same stack with a layer of HfO₂, less this stack's.", "check_against_measurements": "This method missed its check: for six elements, differences between mean shifts were 0.32 V off, where 0.25 was allowed and predicting no change gives 0.44. That supports a large change's direction, and not its size. The other quantities are unchecked. No measured shift was compared for B. No measured shift was compared for U.", "limits": "There is no silicon channel, gate metal or fixed charge, and the layer was put at the interface by hand. The potentials have no explicit long-range electrostatics. PET-MAD's energies favour large dipoles more than r²SCAN's do, so it probably exaggerates differences between layers. The slab's free faces can set its gap. The melt's height is fixed by an assumed volume for each oxide, which the added thickness mostly repeats.", "note": "This is one small glass. Its step scatters from glass to glass by 0.6 to 1.2 V, depending on the layer, so only the mean of many is a prediction. A state's shares are as the DFT code divides it among the atoms, and another division would give other shares.", "zero_of_the_shifts": "The blank only adds HfO₂ to HfO₂, which should shift nothing, yet its vacuum step lies 0.26 ± 0.05 V from that of the stack with no layer, for an unknown cause. So the zero of these shifts is unsure by about that much, and those from the blank were mostly more negative than the measured ones.", "threshold_shift_of_all_cells_V": {"mean": -0.336, "standard_error": 0.064, "cells": 117, "mean_from_the_stack_with_no_layer": -0.076}, "left_out_of_the_mean_because": "the gap was under 0.2 eV", "r2SCAN": {"vacuum_step_hafnia_less_silica_eV": -1.774, "slab_gap_eV": 0.093, "highest_filled_state_shares": {"O": 0.91, "Si": 0.05, "Hf": 0.0, "B": 0.0, "U": 0.04}, "lowest_empty_state_shares": {"O": 0.13, "Si": 0.0, "Hf": 0.0, "B": 0.0, "U": 0.87}, "threshold_shift_V": 0.767, "largest_force_left_eV_per_angstrom": 0.114, "dopants": {"B": {"effective_coordination_number": 2.99, "oxygen_bond_angstrom": 1.376, "share_of_its_oxygens_on_Si": 0.33, "share_of_its_oxygens_on_Hf": 0.5}, "U": {"effective_coordination_number": 4.51, "oxygen_bond_angstrom": 2.027, "share_of_its_oxygens_on_Si": 0.23, "share_of_its_oxygens_on_Hf": 0.5}}, "Si_O_Si_bridges": 42, "oxygens_on_one_Si": 12, "O_O_bonds": 0}, "structure_from_the_learned_potentials": {"cell_angstrom": [10.5, 10.5, 30.0], "elements": "O Si O Si O O O O O O Si O Si O O O O Si O Si O O O Si O O Si O O O O Si Si Si O O Si O Si O O O O O O O Si Si Si O Si O Si Si O Si O O O O Si O Si Si O O O O O O Si O O Hf O O Hf Hf Hf Hf O Hf O O Hf O Hf Hf Hf Hf O Hf O O O Hf O O Hf Hf O O O O O O O O O O O Hf Hf O O O O O Hf O Hf Hf O Hf Hf O O O Hf O O O O O O O Hf O O O O O O O O O O O O O O O O B U U O O O O U O O U O O B O O U U O O", "tags": "01110011101001001010010001100110000011100011000111010000011110111111101121121222211212222111122112211222212212121121222121121112222112111112121111111111111111111111111111111", "positions_angstrom": [[3.092, 1.121, 7.554], [0.208, 8.688, 11.277], [5.454, 5.95, 9.541], [5.83, 9.227, 10.882], [2.183, 6.984, 5.763], [3.866, 6.94, 7.804], [1.533, 2.196, 9.541], [10.18, 7.935, 9.976], [2.528, 0.947, 11.572], [9.058, 6.115, 8.472], [2.757, 10.023, 10.803], [5.565, 9.463, 7.396], [1.804, 0.98, 8.52], [0.453, 5.464, 10.329], [3.583, 2.873, 5.74], [0.832, 9.074, 6.401], [8.476, 1.361, 10.243], [8.568, 6.41, 6.962], [4.303, 9.674, 10.568], [7.041, 9.083, 7.957], [3.903, 4.361, 8.037], [0.969, 3.728, 16.294], [1.005, 6.893, 8.074], [4.42, 4.039, 6.523], [9.868, 6.897, 6.072], [5.792, 7.731, 11.469], [7.269, 10.306, 13.413], [9.535, 0.22, 5.393], [8.294, 2.97, 8.023], [0.07, 2.036, 11.833], [1.855, 8.795, 11.468], [8.001, 0.454, 5.926], [0.483, 0.132, 6.128], [3.167, 1.306, 5.949], [6.786, 10.088, 5.188], [8.024, 4.979, 6.339], [1.84, 5.221, 11.172], [7.496, 5.914, 11.451], [8.197, 4.476, 11.89], [7.524, 7.674, 7.204], [7.779, 2.079, 5.747], [0.487, 0.898, 7.575], [6.826, 9.133, 9.577], [4.581, 2.805, 14.24], [7.997, 10.326, 7.455], [5.934, 3.531, 6.73], [3.774, 6.914, 6.159], [7.851, 2.767, 9.621], [1.545, 2.203, 11.171], [2.032, 10.123, 9.36], [7.532, 3.424, 6.671], [5.014, 5.269, 12.033], [3.947, 5.738, 8.91], [5.308, 9.598, 5.799], [4.627, 8.132, 5.447], [0.841, 7.464, 6.551], [4.285, 0.281, 5.381], [8.47, 0.797, 12.939], [6.337, 10.179, 12.089], [10.064, 10.12, 11.234], [9.332, 1.009, 11.563], [4.343, 5.45, 5.695], [10.427, 6.528, 9.228], [5.916, 6.19, 11.055], [8.766, 3.812, 10.567], [1.936, 6.055, 12.537], [2.09, 3.667, 11.572], [2.926, 5.784, 10.115], [5.548, 5.482, 16.876], [1.712, 0.873, 5.316], [0.41, 2.241, 16.041], [10.221, 7.845, 12.569], [3.722, 3.11, 22.805], [8.998, 2.895, 20.647], [0.513, 1.601, 17.561], [8.923, 8.356, 24.76], [3.821, 10.218, 20.694], [10.22, 3.105, 24.388], [2.308, 8.357, 23.287], [4.972, 3.105, 24.389], [6.443, 10.105, 22.998], [3.25, 9.256, 17.401], [6.322, 2.992, 9.902], [8.972, 6.604, 22.802], [9.352, 9.808, 20.69], [8.922, 1.358, 24.76], [10.22, 6.604, 24.388], [10.221, 10.104, 24.389], [7.557, 1.355, 23.284], [1.235, 4.288, 18.194], [10.362, 8.115, 20.873], [3.652, 3.169, 20.628], [2.479, 8.672, 21.171], [8.972, 10.104, 22.802], [3.674, 8.358, 24.763], [4.965, 5.731, 18.816], [0.111, 3.262, 19.536], [3.673, 4.862, 24.764], [2.307, 4.858, 23.288], [8.862, 6.688, 20.531], [4.922, 1.49, 20.543], [0.864, 4.856, 24.81], [3.673, 1.358, 24.762], [8.923, 4.857, 24.76], [1.195, 6.607, 22.999], [8.268, 4.772, 21.031], [8.973, 3.106, 22.801], [6.116, 8.354, 24.808], [1.692, 9.895, 16.324], [6.445, 3.105, 22.999], [1.78, 8.051, 18.366], [4.971, 10.104, 24.389], [9.034, 0.774, 17.526], [7.842, 8.771, 13.708], [6.116, 1.355, 24.81], [10.386, 10.248, 18.948], [1.194, 3.106, 23.0], [1.194, 10.107, 23.0], [7.558, 4.855, 23.284], [0.363, 6.078, 17.307], [2.307, 1.357, 23.288], [6.784, 8.34, 18.678], [7.792, 8.364, 21.105], [7.557, 8.356, 23.285], [6.544, 1.064, 19.429], [6.725, 6.538, 19.477], [7.149, 3.625, 12.806], [3.722, 10.107, 22.804], [4.971, 6.605, 24.388], [6.443, 6.605, 22.997], [3.723, 6.608, 22.804], [2.515, 4.808, 21.186], [6.806, 0.729, 17.153], [0.865, 8.356, 24.812], [7.605, 1.361, 21.143], [2.482, 1.337, 21.167], [1.158, 1.297, 19.494], [8.193, 2.21, 18.835], [3.369, 7.868, 15.849], [0.865, 1.355, 24.812], [9.282, 5.076, 12.988], [6.116, 4.854, 24.81], [2.545, 2.848, 18.957], [5.174, 4.024, 19.744], [10.24, 1.202, 20.99], [3.971, 8.182, 13.256], [9.46, 9.446, 16.537], [0.794, 7.34, 14.901], [1.302, 1.37, 15.004], [8.864, 7.6, 18.614], [4.152, 5.805, 14.686], [4.002, 6.966, 20.18], [7.935, 10.069, 19.102], [6.031, 0.221, 16.114], [5.339, 7.165, 15.763], [2.328, 7.714, 13.84], [4.806, 7.791, 17.91], [5.488, 9.709, 19.613], [1.781, 9.797, 13.983], [8.917, 6.822, 15.61], [8.728, 6.923, 13.712], [9.328, 1.918, 15.88], [6.672, 6.046, 14.248], [5.432, 4.329, 13.814], [6.53, 0.229, 14.798], [2.82, 0.009, 18.975], [1.588, 0.028, 15.087], [6.855, 8.119, 16.6], [2.83, 5.467, 18.53], [10.366, 7.847, 17.066], [2.079, 6.814, 20.184], [0.36, 5.859, 19.834], [4.8, 10.199, 16.412]]}, "structure_after_r2SCAN": {"cell_angstrom": [10.5, 10.5, 30.0], "elements": "O Si O Si O O O O O O Si O Si O O O O Si O Si O O O Si O O Si O O O O Si Si Si O O Si O Si O O O O O O O Si Si Si O Si O Si Si O Si O O O O Si O Si Si O O O O O O Si O O Hf O O Hf Hf Hf Hf O Hf O O Hf O Hf Hf Hf Hf O Hf O O O Hf O O Hf Hf O O O O O O O O O O O Hf Hf O O O O O Hf O Hf Hf O Hf Hf O O O Hf O O O O O O O Hf O O O O O O O O O O O O O O O O B U U O O O O U O O U O O B O O U U O O", "tags": "01110011101001001010010001100110000011100011000111010000011110111111101121121222211212222111122112211222212212121121222121121112222112111112121111111111111111111111111111111", "positions_angstrom": [[3.092, 1.121, 7.554], [0.197, 8.739, 11.19], [5.46, 5.943, 9.498], [5.83, 9.136, 10.881], [2.183, 6.984, 5.763], [3.866, 6.94, 7.804], [1.518, 2.192, 9.548], [10.163, 8.022, 9.878], [2.532, 0.967, 11.576], [9.058, 6.115, 8.472], [2.773, 10.047, 10.804], [5.565, 9.463, 7.396], [1.804, 0.98, 8.52], [0.472, 5.588, 10.367], [3.583, 2.873, 5.74], [0.832, 9.074, 6.401], [8.437, 1.44, 10.281], [8.568, 6.41, 6.962], [4.31, 9.658, 10.623], [7.041, 9.083, 7.957], [3.903, 4.361, 8.037], [0.81, 3.728, 16.221], [1.005, 6.893, 8.074], [4.42, 4.039, 6.523], [9.868, 6.897, 6.072], [5.743, 7.637, 11.447], [7.323, 10.234, 13.386], [9.535, 0.22, 5.393], [8.294, 2.97, 8.023], [0.078, 2.037, 11.868], [1.847, 8.814, 11.463], [8.001, 0.454, 5.926], [0.483, 0.132, 6.128], [3.167, 1.306, 5.949], [6.786, 10.088, 5.188], [8.024, 4.979, 6.339], [1.843, 5.248, 11.174], [7.585, 5.925, 11.318], [8.353, 4.552, 11.781], [7.524, 7.674, 7.204], [7.779, 2.079, 5.747], [0.487, 0.898, 7.575], [6.819, 9.085, 9.576], [4.993, 2.756, 14.532], [7.997, 10.326, 7.455], [5.934, 3.531, 6.73], [3.774, 6.914, 6.159], [7.944, 2.9, 9.646], [1.531, 2.216, 11.172], [2.049, 10.128, 9.364], [7.532, 3.424, 6.671], [5.167, 5.156, 12.036], [3.947, 5.738, 8.91], [5.308, 9.598, 5.799], [4.627, 8.132, 5.447], [0.841, 7.464, 6.551], [4.285, 0.281, 5.381], [8.479, 0.781, 12.943], [6.394, 10.067, 12.076], [10.061, 10.168, 11.197], [9.318, 1.047, 11.564], [4.343, 5.45, 5.695], [10.415, 6.572, 9.211], [5.996, 6.114, 10.989], [9.028, 3.853, 10.52], [1.971, 6.099, 12.55], [2.052, 3.694, 11.578], [2.968, 5.779, 10.154], [5.587, 5.428, 16.744], [1.712, 0.873, 5.316], [0.272, 2.239, 15.951], [10.206, 7.839, 12.447], [3.641, 3.031, 22.683], [8.929, 2.823, 20.53], [0.365, 1.559, 17.453], [8.841, 8.277, 24.637], [3.75, 10.162, 20.59], [10.138, 3.026, 24.265], [2.227, 8.278, 23.164], [4.89, 3.026, 24.267], [6.362, 10.026, 22.875], [3.271, 9.205, 17.328], [6.517, 3.374, 10.08], [8.89, 6.525, 22.679], [9.254, 9.734, 20.567], [8.841, 1.279, 24.637], [10.138, 6.526, 24.265], [10.139, 10.025, 24.266], [7.475, 1.276, 23.162], [1.149, 4.266, 18.124], [10.271, 8.062, 20.776], [3.578, 3.069, 20.5], [2.435, 8.583, 21.041], [8.89, 10.025, 22.68], [3.592, 8.279, 24.64], [4.944, 5.616, 18.653], [0.035, 3.224, 19.44], [3.592, 4.783, 24.641], [2.226, 4.779, 23.166], [8.804, 6.611, 20.43], [4.853, 1.409, 20.464], [0.782, 4.776, 24.687], [3.592, 1.28, 24.64], [8.842, 4.778, 24.638], [1.113, 6.528, 22.876], [8.211, 4.701, 20.902], [8.892, 3.027, 22.679], [6.035, 8.276, 24.685], [1.66, 9.889, 16.307], [6.363, 3.026, 22.876], [1.806, 7.999, 18.317], [4.889, 10.026, 24.266], [8.912, 0.728, 17.396], [7.954, 8.745, 13.728], [6.034, 1.276, 24.688], [10.318, 10.104, 18.787], [1.112, 3.027, 22.878], [1.113, 10.028, 22.877], [7.476, 4.776, 23.162], [0.37, 6.142, 17.223], [2.225, 1.278, 23.166], [6.71, 8.268, 18.588], [7.688, 8.29, 20.945], [7.475, 8.277, 23.162], [6.46, 1.027, 19.313], [6.674, 6.445, 19.337], [7.397, 3.657, 12.777], [3.641, 10.028, 22.682], [4.889, 6.526, 24.265], [6.362, 6.526, 22.875], [3.641, 6.529, 22.681], [2.456, 4.714, 21.048], [6.709, 0.72, 17.048], [0.784, 8.277, 24.689], [7.528, 1.277, 21.017], [2.398, 1.27, 21.034], [1.081, 1.213, 19.348], [8.11, 2.159, 18.722], [3.227, 7.775, 15.776], [0.784, 1.276, 24.689], [9.416, 5.194, 12.898], [6.034, 4.775, 24.687], [2.445, 2.789, 18.83], [5.096, 3.884, 19.55], [10.162, 1.113, 20.82], [4.013, 8.179, 13.36], [9.369, 9.41, 16.417], [0.562, 7.463, 14.839], [1.222, 1.361, 14.97], [8.806, 7.566, 18.513], [4.243, 5.789, 14.597], [4.002, 6.854, 20.07], [7.841, 10.019, 18.97], [5.977, 0.179, 16.004], [5.316, 7.11, 15.595], [2.281, 7.769, 13.79], [4.755, 7.685, 17.768], [5.365, 9.648, 19.436], [1.831, 9.821, 13.968], [8.835, 6.743, 15.716], [8.986, 6.954, 13.865], [9.2, 1.904, 15.758], [6.77, 6.015, 14.184], [5.662, 4.234, 13.767], [6.504, 0.153, 14.72], [2.743, -0.049, 18.87], [1.565, 0.042, 15.085], [6.762, 8.11, 16.476], [2.794, 5.408, 18.407], [10.396, 7.938, 17.126], [2.089, 6.711, 20.11], [0.328, 5.807, 19.71], [4.745, 10.137, 16.291]]}, "run_times": ["melt and quench of 2 cells with the learned potential PET-MAD, 64 runs (173 atoms): 2,401 to 6,276 s each on 4 vCPUs (AMD EPYC, Intel Xeon).", "r²SCAN relaxation, 126 runs (173 atoms): 574 to 7,458 s each on 16 vCPUs (AMD EPYC, Intel Xeon).", "HSE06 single point, 4 runs (173 atoms): 693 to 2,666 s each on 16 vCPUs (AMD EPYC, Intel Xeon)."]}